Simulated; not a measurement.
{"formula": "Na4CaSi2Se6", "space_group": "C2", "property": "refractive index and optical absorption", "method": {"name": "r²SCAN by independent particles, moved to HSE06's gap, without excitons, local fields, phonons or spin–orbit coupling", "program": "dft", "known_error": "In our tests on 54 crystals with direct gaps over 1.2 eV, it missed the refractive index measured below the gap by 3% on average, while Abbe numbers were about a quarter too high, and absorption near the edge was often only half the measured."}, "notes": ["The onsets share the error of HSE06's gap. In our tests on 150 semiconductors to which it gave 1 to 4 eV, HSE06 missed the measured gap by 0.3 eV on average, and was up to about 1 eV too narrow in ionic ones.", "Coordinates of k are in the reciprocal axes of the conventional cell.", "The remaining notes are on the crystal's structure and ground state.", "The gap in r²SCAN is typically 20 to 30% too narrow, by our tests."], "structure": {"cell": {"a": 7.834, "b": 12.188, "c": 7.062, "beta": 107.09}, "sites": [["Na", "2a", 0, 0, 0], ["Na", "2a", 0, 0.3082, 0], ["Na", "2a", 0, 0.6439, 0], ["Na", "2b", 0, 0.4691, 0.5], ["Ca", "2b", 0, 0.8257, 0.5], ["Si", "4c", 0.1557, 0.1505, 0.5564], ["Se", "4c", 0.2398, 0.9943, 0.742], ["Se", "4c", 0.2462, 0.6528, 0.7174], ["Se", "4c", 0.2464, 0.8024, 0.2525]], "relaxed_in": "r²SCAN", "starting_structure": "a guess, made by putting other elements into another crystal's structure, and relaxing or resizing it with learned potentials"}, "values": {"refractive_index_at_long_wavelengths": 2.19, "electronic_permittivity": 4.79, "refractive_index_at_589_nm": 2.29, "refractive_index_at_589_nm_by_polarisation": {"nearly perpendicular to the bc plane": 2.22, "at 5° from c": 2.32, "along b": 2.34}, "birefringence_at_long_wavelengths": 0.108, "birefringence_at_589_nm": 0.119, "abbe_number": 15, "onset_of_direct_absorption_at_1_per_μm_eV": 3.72, "onset_above_band_gap_eV": 0.03, "onset_of_direct_absorption_at_10_per_μm_eV": 4.1, "direct_absorption_at_589_nm_per_μm": 0, "efficiency_of_an_ideal_solar_cell_0.5_μm_thick_by_direct_absorption_percent": 0.5}, "ground_state": {"method": "r²SCAN", "program": "dft", "energy_above_hull_meV_per_atom": 0, "magnetic_order": "none"}, "notes_on_the_results": {"notes": ["Every transition is moved up by 0.45 eV, which makes the least direct gap 3.72 eV, as in HSE06. The band gap in HSE06 is 3.70 eV, and without phonons nothing is absorbed between the two.", "The transition across r²SCAN's least direct gap, at a point near k = (0.26, 0, 0.32), is allowed: its Kane energy 2|p|²/m is 1.29 eV, as a mean over polarisations.", "Some polarisation reaches 1 per μm at 3.72 eV, and at 3.96 eV all of them do, a spread of 0.24 eV. The first polarisation lies nearly perpendicular to the bc plane and the last at 8° from c, 90° apart.", "Up to 11 eV, the mean ε₂, smoothed by 0.1 eV, has a peak of 7.5 at 7.0 eV."]}, "run_times": {"this_property": ["HSE06 single point with band energies (13 atoms, 3×3×3 k-mesh, bands at 10 k-points): 21 s on 16 vCPUs (AMD EPYC).", "r²SCAN single point with independent-particle optics (13 atoms, 60 k-points, 30-point k-mesh for the optics, 139 bands, k·p interpolation between the k-points): 2.5 min on 4 vCPUs (Intel Xeon).", "r²SCAN single point with independent-particle optics (13 atoms, 60 k-points, 1 k-point for the optics, 32 empty bands): 65 s on 4 vCPUs (Intel Xeon).", "Together these used 20 vCPU-minutes."]}}